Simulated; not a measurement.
{"formula": "In2O3", "space_group": "Ia-3", "property": "a dopant's or impurity's charge states, levels and formation energy", "of": {"defect": "Ag on In's site", "site": ["In", "24d", 0.2839, 0, 0.25]}, "series": ["Guests on In's site in In2O3 (Ia-3)", "Ag on In's site in different crystals"], "results": {"r²SCAN": {"method": {"name": "r²SCAN supercell at one k-point, searched from several starting structures in PBEsol, corrected for its size, and set against HSE06's band edges, with the energies of the states that are stable or nearly so from a larger supercell of 160 atoms", "program": "VASP 6.6.1 for the supercells and the alignment of the band edges, and our DFT code for the host's permittivities, gap in HSE06 and competing phases, with our own scripts for the search, the relaxations and the size correction", "known_error": "As it's run here, against 33 measured levels of 4d and 5d metals on a site (21 in Si or Ge), this method was 0.18 eV off on average, or 14% of the gap (35% at worst), and mostly too high, where guessing mid-gap is 26% off. Any that it didn't find in the gap (5) count as at its edge. That passed our mark. The tests of the method as it's run here weren't blind: the calculation, and our rules for which values count, were refined after results on those cases had been seen, though nothing was fitted to them. Formation energies were checked only for 8 interstitial 3d metals in Si, and were 0.43 eV (16%) from measured ones on average, and mostly too low.", "formation_energies": "They are VASP's, all raised by 0.03 eV, which is our DFT code's difference from it on single points at a charge of 0, each with its own elements. That is because VASP's PAW files here are lighter."}, "values": {"host_band_gap_in_HSE06_eV": 2.6, "stable_charges": [2, 1, 0, -1], "transition_levels": [{"charges": "+2/+1", "above_valence_band_eV": 0.46, "below_conduction_band_eV": 2.14}, {"charges": "+1/0", "above_valence_band_eV": 1.17, "below_conduction_band_eV": 1.43}, {"charges": "0/-1", "above_valence_band_eV": 2.22, "below_conduction_band_eV": 0.38}], "formation_energy_with_fermi_level_at_valence_band_top_eV": {"+2": 0.45, "+1": 0.91, "0": 2.08, "-1": 4.3, "-2": 7.67}, "formation_energy_with_fermi_level_in_mid_gap_eV": 2.08, "growth_for_these_energies": {"favours_the_defect": "most", "chemical_potentials_from_elements_at_0_K_eV": {"Ag": 0.0, "In": -2.98}, "in_equilibrium_with": ["elemental Ag", "O₂ gas at 1000 K and 1 bar"]}, "unpaired_electrons": {"+2": 0, "+1": 1, "0": 0, "-1": 1}}, "bader_charges": {"method": "Bader's partition of r²SCAN's density in our DFT code, on VASP's structures and spins, in units of e. They are usually much smaller than formal charges.", "by_the_cell's_charge": {"+2": {"guest": 1.47, "atom_that_it_replaces": 1.95, "nearest_neighbours": [{"element": "O", "count": 6, "mean_charge": -1.07, "in_the_perfect_crystal": -1.3}]}, "+1": {"guest": 1.34, "atom_that_it_replaces": 1.95, "nearest_neighbours": [{"element": "O", "count": 6, "mean_charge": -1.12, "in_the_perfect_crystal": -1.3}]}, "0": {"guest": 1.21, "atom_that_it_replaces": 1.95, "nearest_neighbours": [{"element": "O", "count": 4, "mean_charge": -1.14, "in_the_perfect_crystal": -1.3}]}, "−1": {"guest": 0.99, "atom_that_it_replaces": 1.95, "nearest_neighbours": [{"element": "O", "count": 6, "mean_charge": -1.25, "in_the_perfect_crystal": -1.3}]}}}, "second_code": {"method": "Our DFT code repeated the stable states in r²SCAN as single points on VASP's structures and spins, with its own PAW files and its own energies of the elements. It then searched each for a lower electronic state, with the spin free and the atoms held. The structures, the band edges, any change in a larger supercell and any hydrogen-like estimate are taken from the first calculation, so those aren't checked.", "levels_above_valence_band": {"(+2/+1)": {"VASP_eV": 0.46, "dft_eV": 0.47, "difference_as_percent_of_the_gap": 0.4}, "(+1/0)": {"VASP_eV": 1.17, "dft_eV": 1.17, "difference_as_percent_of_the_gap": -0.2}, "(0/−1)": {"VASP_eV": 2.22, "dft_eV": 2.21, "difference_as_percent_of_the_gap": -0.5}}, "formation_energy_from_the_elements_in_mid_gap": {"VASP_eV": 5.04, "dft_eV": 5.06, "difference_as_percent": 0.6}, "search_by_charge": {"+2": "It found no state more than 0.05 eV lower.", "+1": "It found no state more than 0.05 eV lower.", "0": "It found no state more than 0.05 eV lower.", "−1": "It found no state more than 0.05 eV lower."}}, "g0w0": {"method": "Our DFT code ran G₀W₀ from r²SCAN, without spin–orbit coupling, on the host's own cell, with a k-mesh of 2×2×2, and on the defect's closed shells, with the supercell's 80 sites and one k-point. A closed shell's quasiparticle gives the level with the atoms held, and our own code corrects that for the cell's size, taking its charge as a point. VASP's energy of the relaxation that follows is added where an electron leaves, and subtracted where one arrives. A level that takes several electrons at once is the mean of its steps. These levels weren't converged in the cell's size or checked against measurements, and a d or f level can depend strongly on the functional from which G₀W₀ starts.", "host's_gap_eV": 2.88, "levels": {"(+2/+1)": {"r²SCAN's_level_as_percent_of_HSE06's_gap": 18, "doubt": "Our DFT code warned of this quasiparticle, or it mixes several of r²SCAN's orbitals.", "G₀W₀'s_level_above_its_valence_band_eV": 0.26, "as_percent_of_its_gap": 9, "steps": [{"from_charge": 2, "to_charge": 1, "G₀W₀'s_level_with_the_atoms_held_eV": 0.93, "r²SCAN's_relaxation_energy_eV": 0.69, "change_in_a_larger_supercell_eV": 0.02}]}, "(+1/0)": {"r²SCAN's_level_as_percent_of_HSE06's_gap": 45, "G₀W₀'s_level_above_its_valence_band_eV": 1.01, "as_percent_of_its_gap": 35, "steps": [{"from_charge": 0, "to_charge": 1, "G₀W₀'s_level_with_the_atoms_held_eV": 0.51, "r²SCAN's_relaxation_energy_eV": 0.49, "change_in_a_larger_supercell_eV": 0.01}]}, "(0/−1)": {"r²SCAN's_level_as_percent_of_HSE06's_gap": 85, "G₀W₀'s_level_above_its_valence_band_eV": 2.08, "as_percent_of_its_gap": 72, "steps": [{"from_charge": 0, "to_charge": -1, "G₀W₀'s_level_with_the_atoms_held_eV": 2.99, "r²SCAN's_relaxation_energy_eV": 0.88, "change_in_a_larger_supercell_eV": -0.03}]}}}}, "HSE06": {"method": {"name": "HSE06 supercell at one k-point, with the atoms relaxed from where r²SCAN left them after a search in PBEsol, and also from where the other hybrid did, and corrected for its size, with r²SCAN's changes of energy in a larger supercell of 160 atoms", "program": "Our DFT code, after the semilocal runs in VASP 6.6.1, with our own scripts for the search, the relaxations and the size correction", "known_error": "As it's run here, against 33 measured levels of 4d and 5d metals on a site (21 in Si or Ge), this method was 0.12 eV off on average, or 10% of the gap (32% at worst), and mostly too high, where guessing mid-gap is 26% off. Any that it didn't find in the gap (6) count as at its edge. That passed our mark. The tests of the method as it's run here weren't blind: the calculation, and our rules for which values count, were refined after results on those cases had been seen, though nothing was fitted to them."}, "values": {"host_band_gap_eV": 2.61, "stable_charges": [2, 1, 0, -1], "transition_levels": [{"charges": "+2/+1", "above_valence_band_eV": 0.13, "below_conduction_band_eV": 2.47}, {"charges": "+1/0", "above_valence_band_eV": 0.73, "below_conduction_band_eV": 1.87}, {"charges": "0/-1", "above_valence_band_eV": 1.92, "below_conduction_band_eV": 0.69}], "capture_of_a_carrier": {"charge_before": 1, "captures": "electron", "zero_phonon_line_eV": 1.87, "relaxation_energy_eV": 0.8, "mean_phonon_energy_meV": 51, "huang_rhys_factor": 15.7, "classical_barrier_to_nonradiative_capture_eV": 0.36, "emission_peak_if_radiative_eV": 1.07, "emission_width_at_300_K_eV": 0.55}}}, "DD-RSH-CAM": {"method": {"name": "DD-RSH-CAM supercell at one k-point, with the atoms relaxed from where r²SCAN left them after a search in PBEsol, and also from where the other hybrid did, and corrected for its size, with r²SCAN's changes of energy in a larger supercell of 160 atoms", "program": "Our DFT code, after the semilocal runs in VASP 6.6.1, with our own scripts for the search, the relaxations and the size correction", "known_error": "As it's run here, against 31 measured levels of 4d and 5d metals on a site (21 in Si or Ge), this method was 0.17 eV off on average, or 13% of the gap (32% at worst), and mostly too high, where guessing mid-gap is 25% off. Any that it didn't find in the gap (6) count as at its edge. That passed our mark. It gave no value for 2 more. The tests of the method as it's run here weren't blind: the calculation, and our rules for which values count, were refined after results on those cases had been seen, though nothing was fitted to them."}, "values": {"host_band_gap_eV": 3.68, "stable_charges": [2, 1, 0, -1], "transition_levels": [{"charges": "+2/+1", "above_valence_band_eV": 1.25, "below_conduction_band_eV": 2.42}, {"charges": "+1/0", "above_valence_band_eV": 1.6, "below_conduction_band_eV": 2.07}, {"charges": "0/-1", "above_valence_band_eV": 2.3, "below_conduction_band_eV": 1.37}], "capture_of_a_carrier": {"charge_before": 1, "captures": "electron", "zero_phonon_line_eV": 2.07, "relaxation_energy_eV": 0.98, "mean_phonon_energy_meV": 45, "huang_rhys_factor": 21.6, "classical_barrier_to_nonradiative_capture_eV": 0.31, "emission_peak_if_radiative_eV": 1.1, "emission_width_at_300_K_eV": 0.59}}}}, "formation_energy_from_the_elements_in_mid_gap": {"about": "The guest comes from its element at 0 K, and any atom that it replaces returns to its own, so no compound limits their chemical potentials. The Fermi level is in the middle of HSE06's gap, and each method has its own lowest charge there. The elements have r²SCAN's structures and magnetic orders in each method, but for weak moments and moves worth under 0.05 eV, and any change that r²SCAN found in a larger supercell is added in each. Unless it's noted otherwise, the r²SCAN and rev-vdW-DF2 values are VASP's, shifted by our DFT code's difference from it on single points in r²SCAN. The HSE06 value comes from the same code and supercells as its levels, with no dispersion forces. The rev-vdW-DF2 value comes from single points in VASP on r²SCAN's structures and spins, at each charge within 0.5 eV of the lowest in r²SCAN. HSE06's and rev-vdW-DF2's formation energies haven't been checked against measurements. The charge in mid-gap is 0 in r²SCAN, 0 in HSE06, +1 in rev-vdW-DF2.", "r²SCAN": {"program": "VASP, shifted towards our DFT code", "charge": 0, "energy_eV": 5.06}, "HSE06": {"program": "our DFT code", "charge": 0, "energy_eV": 5.29, "by_charge_with_fermi_level_at_valence_band_top_eV": {"+2": 4.42, "+1": 4.56, "0": 5.29, "−1": 7.21}}, "rev-vdW-DF2": {"program": "VASP, shifted towards our DFT code", "charge": 1, "energy_eV": 4.58}, "agreement": {"on_the_sign": "they agree", "spread_eV": 0.71, "spread_as_percent_of_the_mean_size": 14}}, "explaining_quantities": {"about": "These are for the first supercell, and the charges that came out stable, except those whose energy is only an estimate. Each functional relaxes from the last one's structure, and stops once it's predicted to gain under 8 meV more (16 in r²SCAN, after its first step), so distances may be a few hundredths of an Å off its own minimum, or still the last one's. One k-point can split bonds that should be equal, by as much as 6% for a soft centre in a narrow gap, and so a splitting of that size doesn't show a real distortion. A guest's move off its site may be false too. Orbitals are Kohn–Sham ones at the supercell's one k-point, which misses the band edges, and count from that functional's own valence-band top with no correction for the cell's charge, so they aren't transition levels. The nearest atoms needn't all be bonded.", "host_band_edges_on_r²SCAN's_structure_with_the_mean_potentials_aligned": {"r²SCAN": {"valence_band_top_eV": 0.0, "conduction_band_bottom_eV": 1.66}, "HSE06": {"valence_band_top_eV": -0.75, "conduction_band_bottom_eV": 1.85}}, "host_static_permittivity_in_r²SCAN_principal_values": [10.5, 10.5, 10.5], "r²SCAN": {"moments_and_shares": "within VASP's atomic spheres", "nearest_atoms_of_the_replaced_atom_Å": {"O": [2.14, 2.14, 2.21, 2.21, 2.23, 2.23]}, "by_charge": {"+2": {"nearest_atoms_Å": {"O": [2.03, 2.03, 2.06, 2.07, 2.11, 2.12]}, "guest_off_its_site_Å": 0.04, "largest_move_of_a_host_atom_Å": 0.17, "the_cell's_moment_μB": 0, "highest_filled_orbital": {"eV": -0.08, "percent_on_the_guest": 0}, "lowest_empty_orbital": {"eV": 0.37, "percent_on_the_guest": 30}}, "+1": {"nearest_atoms_Å": {"O": [2.02, 2.02, 2.1, 2.1, 2.3, 2.3]}, "guest_off_its_site_Å": 0.05, "largest_move_of_a_host_atom_Å": 0.17, "the_cell's_moment_μB": 1, "moment_on_the_guest_μB": 0.24, "highest_filled_orbital": {"eV": -0.02, "percent_on_the_guest": 21}, "lowest_empty_orbital": {"eV": 0.73, "percent_on_the_guest": 30}}, "0": {"nearest_atoms_Å": {"O": [2.0, 2.01, 2.12, 2.13, 2.49, 2.5]}, "guest_off_its_site_Å": 0.14, "largest_move_of_a_host_atom_Å": 0.24, "the_cell's_moment_μB": 0, "highest_filled_orbital": {"eV": 0.53, "percent_on_the_guest": 27}, "lowest_empty_orbital": {"eV": 1.55, "percent_on_the_guest": 42}}, "-1": {"nearest_atoms_Å": {"O": [2.12, 2.12, 2.28, 2.29, 2.47, 2.47]}, "guest_off_its_site_Å": 0.11, "largest_move_of_a_host_atom_Å": 0.23, "the_cell's_moment_μB": 1, "moment_on_the_guest_μB": 0.46, "highest_filled_orbital": {"eV": 1.21, "percent_on_the_guest": 42}, "lowest_empty_orbital": {"eV": 2.21, "percent_on_the_guest": 52}}}}, "HSE06": {"moments_and_shares": "Hirshfeld's and Voronoi's, in our DFT code", "nearest_atoms_of_the_replaced_atom_Å": {"O": [2.14, 2.14, 2.2, 2.21, 2.22, 2.23]}, "by_charge": {"+2": {"nearest_atoms_Å": {"O": [1.98, 1.98, 2.05, 2.05, 2.33, 2.33]}, "guest_off_its_site_Å": 0.09, "largest_move_of_a_host_atom_Å": 0.24, "the_cell's_moment_μB": 0, "highest_filled_orbital": {"eV": -0.08, "percent_on_the_guest": 0}, "lowest_empty_orbital": {"eV": 1.35, "percent_on_the_guest": 14}}, "+1": {"nearest_atoms_Å": {"O": [2.0, 2.0, 2.09, 2.09, 2.31, 2.31]}, "guest_off_its_site_Å": 0.06, "largest_move_of_a_host_atom_Å": 0.18, "the_cell's_moment_μB": 1, "moment_on_the_guest_μB": 0.23, "highest_filled_orbital": {"eV": 0.04, "percent_on_the_guest": 4}, "lowest_empty_orbital": {"eV": 1.57, "percent_on_the_guest": 24}}, "0": {"nearest_atoms_Å": {"O": [1.98, 1.99, 2.11, 2.12, 2.52, 2.53]}, "guest_off_its_site_Å": 0.16, "largest_move_of_a_host_atom_Å": 0.26, "the_cell's_moment_μB": 0, "highest_filled_orbital": {"eV": 0.38, "percent_on_the_guest": 16}, "lowest_empty_orbital": {"eV": 2.66, "percent_on_the_guest": 38}}, "-1": {"nearest_atoms_Å": {"O": [2.12, 2.12, 2.29, 2.29, 2.5, 2.5]}, "guest_off_its_site_Å": 0.12, "largest_move_of_a_host_atom_Å": 0.25, "the_cell's_moment_μB": 1, "moment_on_the_guest_μB": 0.5, "highest_filled_orbital": {"eV": 0.99, "percent_on_the_guest": 30}, "lowest_empty_orbital": {"eV": 3.33, "percent_on_the_guest": 47}}}}, "DD-RSH-CAM": {"moments_and_shares": "Hirshfeld's and Voronoi's, in our DFT code", "nearest_atoms_of_the_replaced_atom_Å": {"O": [2.14, 2.14, 2.21, 2.21, 2.22, 2.22]}, "by_charge": {"+2": {"nearest_atoms_Å": {"O": [1.96, 1.96, 2.07, 2.07, 2.61, 2.61]}, "guest_off_its_site_Å": 0.15, "largest_move_of_a_host_atom_Å": 0.36, "the_cell's_moment_μB": 0, "highest_filled_orbital": {"eV": -0.08, "percent_on_the_guest": 0}, "lowest_empty_orbital": {"eV": 3.48, "percent_on_the_guest": 6}}, "+1": {"nearest_atoms_Å": {"O": [1.97, 1.98, 2.06, 2.07, 2.52, 2.72]}, "guest_off_its_site_Å": 0.15, "largest_move_of_a_host_atom_Å": 0.46, "the_cell's_moment_μB": 1, "moment_on_the_guest_μB": 0.03, "highest_filled_orbital": {"eV": 0.05, "percent_on_the_guest": 3}, "lowest_empty_orbital": {"eV": 3.52, "percent_on_the_guest": 5}}, "0": {"nearest_atoms_Å": {"O": [1.97, 1.97, 2.09, 2.09, 2.58, 2.58]}, "guest_off_its_site_Å": 0.16, "largest_move_of_a_host_atom_Å": 0.31, "the_cell's_moment_μB": 0, "highest_filled_orbital": {"eV": 0.22, "percent_on_the_guest": 11}, "lowest_empty_orbital": {"eV": 4.07, "percent_on_the_guest": 39}}, "-1": {"nearest_atoms_Å": {"O": [2.12, 2.12, 2.28, 2.28, 2.51, 2.51]}, "guest_off_its_site_Å": 0.13, "largest_move_of_a_host_atom_Å": 0.26, "the_cell's_moment_μB": 1, "moment_on_the_guest_μB": 0.56, "highest_filled_orbital": {"eV": 0.64, "percent_on_the_guest": 22}, "lowest_empty_orbital": {"eV": 4.71, "percent_on_the_guest": 10}}}}}, "structure": {"host": {"relaxed_in": "r²SCAN", "relaxed_by": "our DFT code", "cell": {"a": 10.157}, "sites": [["In", "8a", 0, 0, 0], ["In", "24d", 0.2839, 0, 0.25], ["O", "48e", 0.0954, 0.1401, 0.6322]], "starting_structure": "a measured one from the Crystallography Open Database"}, "defect_in_r²SCAN": {"supercell_vectors_Å": [[0.0, 0.0, -10.157], [0.0, 10.157, 0.0], [10.157, 0.0, 0.0]], "the_16_nearest_atoms_from_the_guest_by_charge_Å": {"+2": [["O", -1.47, -0.93, -1.05], ["O", -1.47, 0.93, 1.06], ["O", 1.17, 1.29, 1.11], ["O", 1.18, -1.29, -1.11], ["O", 0.62, 1.32, -1.53], ["O", 0.62, -1.32, 1.53], ["In", 2.18, 0.03, -2.56], ["In", 2.18, -0.04, 2.57], ["In", 2.17, -2.55, 0.37], ["In", 2.17, 2.55, -0.36], ["In", -0.38, -2.2, -2.55], ["In", -0.38, 2.2, 2.55], ["O", 3.49, 0.98, -1.12], ["O", 3.49, -0.98, 1.12], ["In", -2.91, 0.03, -2.55], ["In", -2.91, -0.03, 2.55]], "+1": [["O", -1.43, -0.94, -1.06], ["O", -1.43, 0.94, 1.07], ["O", 1.23, -1.29, -1.1], ["O", 1.23, 1.29, 1.11], ["O", 0.83, -1.39, 1.64], ["O", 0.83, 1.39, -1.64], ["In", -0.28, -2.19, -2.54], ["In", -0.28, 2.19, 2.54], ["In", 2.24, -2.53, 0.37], ["In", 2.24, 2.54, -0.37], ["In", 2.26, 0.03, -2.55], ["In", 2.26, -0.03, 2.55], ["In", -2.83, 0.03, -2.55], ["In", -2.83, -0.03, 2.55], ["In", -2.84, -2.56, -0.32], ["In", -2.84, 2.56, 0.32]], "0": [["O", -1.4, 0.95, 1.07], ["O", -1.4, -0.94, -1.08], ["O", 1.28, -1.28, -1.1], ["O", 1.28, 1.3, 1.1], ["O", 1.02, -1.46, 1.74], ["O", 1.02, 1.47, -1.74], ["In", -0.2, -2.17, -2.52], ["In", -0.19, 2.18, 2.52], ["In", 2.3, -2.51, 0.39], ["In", 2.3, 2.52, -0.39], ["In", 2.33, -0.04, 2.54], ["In", 2.33, 0.05, -2.54], ["In", -2.74, -0.02, 2.55], ["In", -2.74, 0.03, -2.56], ["In", -2.76, -2.56, -0.32], ["In", -2.76, 2.57, 0.32]], "-1": [["O", -1.48, -1.0, -1.14], ["O", -1.48, 1.0, 1.15], ["O", 1.33, 1.42, 1.2], ["O", 1.33, -1.42, -1.2], ["O", 1.01, 1.45, -1.73], ["O", 1.01, -1.45, 1.73], ["In", -0.22, 2.18, 2.52], ["In", -0.22, -2.18, -2.52], ["In", 2.28, 2.51, -0.36], ["In", 2.28, -2.51, 0.36], ["In", 2.3, -0.01, 2.52], ["In", 2.3, 0.0, -2.52], ["In", -2.77, 0.0, -2.54], ["In", -2.77, -0.01, 2.54], ["In", -2.77, 2.54, 0.34], ["In", -2.77, -2.54, -0.34]]}}}, "notes": {"on all the methods": ["Charges from +2 to −4 were calculated, in a supercell of 80 atoms whose images lie 10.2 Å apart. There, at one mean-value k-point, away from Γ, VASP relaxed 96 defect structures with PBEsol, and then, with r²SCAN, the best at each charge that the defect held. A relaxation stops, often at its first step in the second functional, once it is predicted to gain under 4 meV more in the first or 8 meV in the second (16 after its first step), and that gain is counted. One that runs out of steps may have up to 50 meV left. The size correction (after Kumagai and Oba) uses a static permittivity of 10.5. Of the structures in PBEsol, 24 began from random distortions on the reported site, at charges of +2, +1, 0 and −1. Where PBEsol left other forms near the best there, the lowest few were relaxed in r²SCAN too. Last, two in PBEsol began from the best structure of a nearby charge. That stage found no clearly lower state that is counted. Each of two sites of In had its own search through the charges. The numbers here are for the site In2, on which the defect costs least in r²SCAN, to within 0.05 eV, at a charge of 0.", "The levels on the other site are only for information, and are from r²SCAN's energies in the first supercell, counted from HSE06's valence-band top. On In1 it costs 0.09 eV more in mid-gap, and has (+2/+1) at 0.76 eV; (+1/0) at 1.29 eV; (0/−1) at 2.33 eV.", "Only the nearest neighbours are listed, so longer bonds may be left out.", "An element's sites are numbered in the order in which the structure lists them.", "Every value leaves out spin–orbit coupling, which in r²SCAN hardly changes the host's gap.", "The host was relaxed with its symmetry kept. On a coarser k-mesh that both codes took, VASP's gap with the supercell's PAW files differs from our DFT code's in HSE06 by +0.003 eV (+0.1%), and in DD-RSH-CAM by −0.003 eV (−0.1%).", "DD-RSH-CAM's share of exact exchange comes from the electronic permittivity in r²SCAN, and wasn't made self-consistent. Fitted to the screening in the random-phase approximation on r²SCAN's bands, its inverse range is 1.40 Å⁻¹.", "The search can still miss a lower structure. In 91 settled defects of a random sample, twelve further random starting structures at each charge that they held lowered the least energy at some Fermi level by over 0.1 eV in 11, in r²SCAN's first supercell. The median of those falls was 0.4 eV (17% of the gap), and the largest 1.9 eV. Counting unstable charges too, 27 of 424 states fell by over 0.1 eV. This record's values include no such further random structures.", "To scale any error here, 0.1 eV is 3.8% of this crystal's gap in HSE06. The tests and other runs of ours that the methods' notes cite mostly used earlier builds of the programs."], "on r²SCAN": ["Aligned by the mean electrostatic potential, HSE06's valence-band top lies 0.75 eV below r²SCAN's, and its conduction-band bottom 0.19 eV above r²SCAN's, whose gap is 1.66 eV with the supercell's settings. Unless it is said below, a deep level stays put while those edges move, so its depth changes by that edge's shift.", "With r²SCAN, VASP also relaxed the states that are stable or nearly so in a larger supercell, of 160 atoms whose images lie 14.4 Å apart, and corrected them likewise. That changed their energies by −0.01 eV at +2, +0.01 eV at +1, +0.02 eV at 0 and −0.01 eV at −1. The results include those changes, while the structures and the relaxation that follows a capture are the first cell's. Any other charge takes the change of the nearest one that was repeated. Counting from the valence-band top, the first cell alone gave (+2/+1) at 0.44 eV; (+1/0) at 1.16 eV; (0/−1) at 2.25 eV.", "At a charge of −1, with one unpaired electron and 47% of the atoms' spin on one Ag, it has 6 O at 2.12 to 2.47 Å, where In had 6 O at 2.14 to 2.23 Å. At a charge of 0, it has 4 O at 2.00 to 2.13 Å, where In had 6 O at 2.14 to 2.23 Å (of which 2 O are now 2.49 Å away). At a charge of +1, with one unpaired electron and 72% of the atoms' spin on one Ag and two O, it has 6 O at 2.02 to 2.30 Å, where In had 6 O at 2.14 to 2.23 Å. At a charge of +2, it has 6 O at 2.03 to 2.12 Å, where In had 6 O at 2.14 to 2.23 Å.", "The atoms then move, by 1.7 amu^½ Å in mass-weighted distance, and give 0.73 eV to phonons, so the emission peaks at 0.71 eV. Of that relaxation, 0.24 eV is the correction for the cell's size, mostly for the ions' polarisation beyond it. The motion and its forces are only those within the cell. By the forces that set off that motion, the phonons' mean energy is 51 meV, and so the Huang–Rhys factor is 14. That makes the band 0.45 eV wide at half its height in the cold, and 0.52 eV at 300 K. The two states' parabolas cross 0.17 eV up, which is the classical barrier to capture without light. Any error in HSE06's gap passes into these energies. Stiff modes rule the phonons' mean energy, so the Huang–Rhys factor is a lower bound. This isn't the light of a transition within Ag's own d or f shells, which wasn't calculated. In our tests of an earlier version of this method in GaN, emission peaks were 0.15 to 0.9 eV too low, or 4 to 26% of its gap.", "Where Ag has a partly filled d or f shell, its levels are less sure, since r²SCAN misplaces such a shell.", "O₂ is taken as no richer than at 1000 K and 1 bar, and all else is at 0 K.", "The level (+2/+1) lies inside r²SCAN's own valence band, and would leave the gap if it moved with that edge to HSE06's. By this method, the last hole at a charge of +2 is bound hardly more deeply, if at all, than one that traps itself in the perfect crystal, which gains 0.34 eV with its self-interaction avoided. So it may belong or pass to the host, and that charge may not be stable. HSE06 often makes so wide a gap too narrow, by a few tenths of an eV or, in the widest, by over 2 eV, so levels may lie further from one edge or both than is given, and one just inside the true gap may be missed. The edges' error also passes into the formation energies of charged states, and of those with a shallow or localised carrier.", "The chemical potentials rest on energies at 0 K in r²SCAN, by our DFT code, of the elements, the host and any competing phases, each relaxed within its symmetry and searched for lower magnetic states in small cells. Those phases were picked from lists of known and predicted crystals by earlier calculations and learned potentials' estimates, so one may have been missed. Unmeasured cells that seem to be only the host with a little of the guest weren't counted."], "on HSE06": ["Our DFT code then relaxed the perfect cell and eight of the defect's structures in HSE06, on the same lattice. The perfect cell's atoms hardly moved. The valence-band top and the gap of 2.61 eV are HSE06's by our DFT code for the crystal's own cell, whose atoms were relaxed likewise, but on a k-mesh and with its symmetry kept. That hardly changed the gap.", "At each structure's end our DFT code searched for a lower electronic state, with the net spin free. The atoms were held in that search, so it can miss a state that is lower only once they have moved. For the states that count it found none more than 0.03 eV lower.", "At a charge of +2 the defect was also relaxed from the structure and spin that it has in DD-RSH-CAM, which gave the state that counts, whose gain on relaxing is from there. At a charge of +1 the defect was also relaxed from the structure and spin that it has in DD-RSH-CAM, which gave no clearly lower state that it holds tightly.", "With r²SCAN, VASP also relaxed the states that are stable or nearly so in a larger supercell, of 160 atoms whose images lie 14.4 Å apart, and corrected them likewise. That changed their energies by −0.01 eV at +2, +0.01 eV at +1, +0.02 eV at 0 and −0.01 eV at −1. HSE06 wasn't run in that cell, and its energies at those charges are given the same changes. Any other charge takes the change of the nearest one that was repeated.", "As the Fermi level rises through the gap, the defect's charge goes from +2 to +1, then 0, then −1. (+2/+1) lies 0.13 eV above the valence-band top and 2.47 eV below the conduction-band bottom. (+1/0) lies 0.73 eV above the valence-band top and 1.87 eV below the conduction-band bottom. (0/−1) lies 1.92 eV above the valence-band top and 0.69 eV below the conduction-band bottom.", "Counting from the valence-band top, the study from r²SCAN's energies, in the same gap, has (+2/+1) at 0.46 eV; (+1/0) at 1.17 eV; (0/−1) at 2.22 eV.", "At a charge of −1, with one unpaired electron and 49% of the atoms' spin on one Ag, it has 6 O at 2.12 to 2.50 Å, where In had 6 O at 2.14 to 2.23 Å. At a charge of 0, it has 4 O at 1.98 to 2.12 Å, where In had 6 O at 2.14 to 2.23 Å (of which 2 O are now 2.52 Å away). At a charge of +1, with one unpaired electron and 79% of the atoms' spin on three O and one Ag, it has 6 O at 2.00 to 2.31 Å, where In had 6 O at 2.14 to 2.23 Å. At a charge of +2, it has 6 O at 1.98 to 2.33 Å, where In had 6 O at 2.14 to 2.23 Å.", "The defect's own relaxation in HSE06 gained 0.12 eV at +2, 0.02 eV at +1, 0.03 eV at 0, 0.01 eV at −1 and 0.01 eV at −2.", "At a charge of +1 the defect can capture an electron from the conduction-band bottom, which frees 1.87 eV. The atoms then move, by 1.8 amu^½ Å in mass-weighted distance, and give 0.80 eV to phonons, so the emission peaks at 1.07 eV. Of that relaxation, 0.25 eV is the correction for the cell's size, mostly for the ions' polarisation beyond it. The motion and its forces are only those within the cell. By the forces that set off that motion, the phonons' mean energy is 51 meV, and so the Huang–Rhys factor is 16. That makes the band 0.47 eV wide at half its height in the cold, and 0.55 eV at 300 K. The two states' parabolas cross 0.36 eV up, which is the classical barrier to capture without light. Any error in HSE06's gap passes into these energies. Stiff modes rule the phonons' mean energy, so the Huang–Rhys factor is a lower bound. This isn't the light of a transition within Ag's own d or f shells, which wasn't calculated. This hybrid's light, as it's calculated here, wasn't checked against measurement.", "Where Ag has a partly filled d or f shell, its levels are less sure, since its starting structures and spins come from semilocal functionals, and a hybrid too can misplace such a shell. That near the valence-band top, and at so high a charge, (+2/+1) may not lie in the gap at all, given the error of the correction for the cell's size.", "In the study in r²SCAN, the last hole at a charge of +2 is bound hardly more deeply, if at all, than one that traps itself in the perfect crystal, which gains 0.34 eV with its self-interaction avoided. So it may belong or pass to the host, and that charge may not be stable. HSE06 often makes so wide a gap too narrow, by a few tenths of an eV or, in the widest, by over 2 eV, so levels may lie further from one edge or both than is given, and one just inside the true gap may be missed.", "The search can miss holes that are trapped on separate anions, and the hybrid was given a further start for them only where its notes say so, on one choice of atoms. So a state with several holes may lie lower than any here, by some tenths of an eV or more, which would move or add levels on the valence band's side."], "on DD-RSH-CAM": ["Our DFT code then relaxed the perfect cell and eight of the defect's structures in DD-RSH-CAM, on the same lattice. The perfect cell's atoms moved by up to 0.01 Å, which gained 0.03 eV, and the defect's structures were given the same moves beforehand. The valence-band top and the gap of 3.68 eV are DD-RSH-CAM's by our DFT code for the crystal's own cell, whose atoms were relaxed likewise, but on a k-mesh and with its symmetry kept. That hardly changed the gap. DD-RSH-CAM's share of exact exchange falls from 100% at short range to 23% at long range, which is the inverse of the crystal's electronic permittivity, and is half way between at 0.3 Å.", "At each structure's end our DFT code searched for a lower electronic state, with the net spin free. The atoms were held in that search, so it can miss a state that is lower only once they have moved. At a charge of +2 the state that counts is that search's, with opposed moments and no net spin, and lies 1.12 eV below the state with no net spin from which the search began, which is part of its gain on relaxing.", "At a charge of +2 the defect was also relaxed from the structure and spin that it has in HSE06, which gave no clearly lower state that it holds tightly. At a charge of +1 the defect was also relaxed from the structure and spin that it has in HSE06, which gave no clearly lower state that it holds tightly.", "With r²SCAN, VASP also relaxed the states that are stable or nearly so in a larger supercell, of 160 atoms whose images lie 14.4 Å apart, and corrected them likewise. That changed their energies by −0.01 eV at +2, +0.01 eV at +1, +0.02 eV at 0 and −0.01 eV at −1. DD-RSH-CAM wasn't run in that cell, and its energies at those charges are given the same changes. Any other charge takes the change of the nearest one that was repeated.", "As the Fermi level rises through the gap, the defect's charge goes from +2 to +1, then 0, then −1. (+2/+1) lies 1.25 eV above the valence-band top and 2.42 eV below the conduction-band bottom. (+1/0) lies 1.60 eV above the valence-band top and 2.07 eV below the conduction-band bottom. (0/−1) lies 2.30 eV above the valence-band top and 1.37 eV below the conduction-band bottom.", "Counting from the valence-band top, the study from r²SCAN's energies, in HSE06's gap of 2.6 eV, has (+2/+1) at 0.46 eV; (+1/0) at 1.17 eV; (0/−1) at 2.22 eV.", "At a charge of −1, with one unpaired electron and 53% of the atoms' spin on one Ag, it has 6 O at 2.12 to 2.51 Å, where In had 6 O at 2.14 to 2.22 Å. At a charge of 0, it has 4 O at 1.97 to 2.09 Å, where In had 6 O at 2.14 to 2.22 Å (of which 2 O are now 2.58 Å away). At a charge of +1, with one unpaired electron and 83% of the atoms' spin on one O, it has 4 O at 1.97 to 2.07 Å, where In had 6 O at 2.14 to 2.22 Å (of which 2 O are now 2.52 to 2.72 Å away). At a charge of +2, it has 4 O at 1.96 to 2.07 Å, where In had 6 O at 2.14 to 2.22 Å (of which 2 O are now 2.61 Å away).", "The defect's own relaxation in DD-RSH-CAM gained 1.23 eV at +2, 0.38 eV at +1, 0.06 eV at 0, 0.02 eV at −1 and 0.04 eV at −2.", "At a charge of +1 the defect can capture an electron from the conduction-band bottom, which frees 2.07 eV. The atoms then move, by 2.8 amu^½ Å in mass-weighted distance, and give 0.98 eV to phonons, so the emission peaks at 1.10 eV. Of that relaxation, 0.24 eV is the correction for the cell's size, mostly for the ions' polarisation beyond it. The motion and its forces are only those within the cell. By the forces that set off that motion, the phonons' mean energy is 45 meV, and so the Huang–Rhys factor is 22. That makes the band 0.50 eV wide at half its height in the cold, and 0.59 eV at 300 K. The two states' parabolas cross 0.31 eV up, which is the classical barrier to capture without light. Any error in DD-RSH-CAM's gap passes into these energies. Stiff modes rule the phonons' mean energy, so the Huang–Rhys factor is a lower bound. This isn't the light of a transition within Ag's own d or f shells, which wasn't calculated. This hybrid's light, as it's calculated here, wasn't checked against measurement.", "Where Ag has a partly filled d or f shell, its levels are less sure, since its starting structures and spins come from semilocal functionals, and a hybrid too can misplace such a shell.", "In the study in r²SCAN, the last hole at a charge of +2 is bound hardly more deeply, if at all, than one that traps itself in the perfect crystal, which gains 0.34 eV with its self-interaction avoided. So it may belong or pass to the host, and that charge may not be stable. In our tests on oxides of Zn, Cd or main-group metals, DD-RSH-CAM's gap was usually wider than the measured one, in nine of them by 0.7 eV on average. So this gap may be too wide, and levels may lie nearer one edge or both than is given.", "The search can miss holes that are trapped on separate anions, and the hybrid was given a further start for them only where its notes say so, on one choice of atoms. So a state with several holes may lie lower than any here, by some tenths of an eV or more, which would move or add levels on the valence band's side."]}, "run_times": ["HSE06 single point, with a search for lower states, in our DFT code, 2 runs (80 atoms): 13 to 14 s each on one H100.", "HSE06 relaxation, with a search for lower states, in our DFT code, 2 runs (80 atoms): 13 to 36 s each on one H200.", "HSE06 band edges of the host in our DFT code (40 atoms): 54 s on 16 vCPUs (AMD EPYC).", "HSE06 relaxation of the host's own cell in our DFT code (40 atoms): 105 s on 8 vCPUs (AMD EPYC).", "HSE06 band edges of the host in our DFT code (40 atoms): 225 s on 8 vCPUs (Intel Xeon).", "HSE06 relaxation, with a search for lower states, in our DFT code, 6 runs (80 atoms): 438 to 1,431 s each on 8 vCPUs (AMD EPYC, Intel Xeon).", "DD-RSH-CAM single point, with a search for lower states, in our DFT code (80 atoms): 454 s on 8 vCPUs (AMD EPYC).", "DD-RSH-CAM relaxation, with a search for lower states, in our DFT code, 7 runs (80 atoms): 398 to 3,953 s each on 8 vCPUs (AMD EPYC).", "DD-RSH-CAM band edges of the host in our DFT code (40 atoms): 102 s on 16 vCPUs (AMD EPYC).", "DD-RSH-CAM relaxation of the host's own cell in our DFT code (40 atoms): 226 s on 8 vCPUs (Intel Xeon).", "DD-RSH-CAM band edges of the host in our DFT code (40 atoms): 318 s on 8 vCPUs (AMD EPYC).", "HSE06 relaxation, with a search for lower states, in our DFT code (80 atoms): 36 s on one H100.", "DD-RSH-CAM relaxation, with a search for lower states, in our DFT code, 2 runs (80 atoms): 81 to 83 s each on one H100.", "DD-RSH-CAM single point, with a search for lower states, in our DFT code (80 atoms): 14 s on one H100.", "HSE06 single point of a reference in our DFT code, 2 runs (1 atoms): 16 to 26 s each on 8 vCPUs (AMD EPYC).", "r²SCAN single point, with a search for lower states, in our DFT code, 5 runs (80 atoms): 42 to 147 s each on 8 vCPUs (AMD EPYC).", "r²SCAN single point of a reference in our DFT code, 2 runs (1 atoms): 4 s each on 8 vCPUs (AMD EPYC).", "G₀W₀ of the host in our DFT code (40 atoms): 22 s on 16 vCPUs (AMD EPYC).", "G₀W₀ of a doped supercell in our DFT code, 2 runs (80 atoms): 84 to 86 s each on 16 vCPUs (AMD EPYC)."]}